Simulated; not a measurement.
{"formula": "CaNiSi2O6", "space_group": "C2/c", "property": "surface energy and band edges", "of": {"face": "(0 1 0)", "termination": "half a plane of O, with Ca at 0.43 Å beneath it as cut"}, "method": {"name": "r²SCAN+U (U = 2.4 eV on Ni) on a slab", "program": "dft", "known_error": "Magnets with a gap are untested, and on ten faces of other crystals ionisation energies were on average 0.8 eV too low in r²SCAN and 0.4 eV off in HSE06, and up to 1.7 and 1.1 too low. No slab in those tests had a U."}, "notes": ["The slab was started in the crystal's magnetic order, and no other was tried at the face.", "The band edges are the crystal's own, and leave out the face's states in the gap.", "The moments are sizes, for each element's outermost atoms, however deep those lie. Each is within a sphere whose radius is about 0.4 of its atom's shortest bond, so a change in that bond at the face changes the value by that alone.", "The cut leaves half of one plane on each side, and a face that ends in a whole plane can have very different values.", "The cut breaks 8.1 Ca–O (2.34 Å) and 8.1 Ni–O (2.06 Å) bonds per nm², for the two new faces together.", "With a U, the d or f electrons at a face may have several states, and no other was sought.", "The slab is bare and stoichiometric. A learned potential (PET-OMat) chose its cut and starting positions, from which r²SCAN+U relaxed it, with its middle held. A reconstruction may have been missed.", "The remaining notes are on the crystal's structure and ground state.", "In our tests on oxides of divalent Mn or Ni, the gap in r²SCAN with a U was mostly too narrow, by up to 1.8 eV.", "r²SCAN+U can choose the wrong magnetic order, or give one to a crystal that really has none."], "structure": {"cell": {"a": 9.762, "b": 8.891, "c": 5.24, "beta": 105.93}, "sites": [["Ca", "4e", 0, 0.2023, 0.25], ["Ni", "4e", 0, 0.5908, 0.25], ["Si", "8f", 0.2128, 0.0931, 0.7718], ["O", "8f", 0.1161, 0.413, 0.1431], ["O", "8f", 0.1395, 0.2511, 0.6799], ["O", "8f", 0.1485, 0.0186, 0.0064]], "relaxed_in": "r²SCAN+U (U = 2.4 eV on Ni)", "starting_structure": "a measured one from the Crystallography Open Database", "slab": {"atoms": 120, "thickness_A": 26.7, "surface_cell": {"a": 5.24, "b": 9.73, "gamma": 105.3}}}, "values": {"surface_energy_J_per_m2": 1.08, "ionisation_energy_eV": 7.13, "electron_affinity_eV": 2.42, "gap_at_face_eV": 3.29, "filled_surface_states_above_valence_top_eV": 0.2, "empty_surface_states_below_conduction_bottom_eV": 1.22, "tensile_surface_stress_averaged_over_directions_N_per_m": 1.1, "outer_atoms_move_out_from_slab_middle_A": {"O": -0.02}, "moment_within_spheres_of_topmost_atoms_μB": {"Ni": 1.64}, "their_moment_within_spheres_in_the_crystal_μB": {"Ni": 1.73}}, "ground_state": {"method": "r²SCAN+U", "program": "dft", "energy_above_hull_meV_per_atom": 0, "magnetic_order": "antiferromagnetic"}, "notes_on_the_results": {"notes": ["A calculation of the band edges in HSE06 failed."]}, "run_times": {"this_property": ["The learned potential PET-OMat, first guess at the structure, which DFT may not use (40 atoms): 10 s on 4 vCPUs (Intel Xeon).", "The learned potential PET-OMat, screening and relaxations of candidate slabs, 5 runs: from 8 s (at most 96 atoms) to 20 min (at most 200 atoms, 11 faces) on 16 vCPUs (Intel Xeon), summing to 29 min.", "r²SCAN+U relaxation in a fixed cell, 8 runs (spin-polarised, cell with vacuum): from 76 s (80 atoms, 8 k-points, 6 steps) to 3.2 min (120 atoms, 8 k-points, 5 steps) on 16 vCPUs (AMD EPYC), summing to 18 min.", "r²SCAN+U single point, 14 runs (spin-polarised): from 12 s (40 atoms, 32 k-points) to 2.1 min (120 atoms, 8 k-points, cell with vacuum) on 16 vCPUs (AMD EPYC), summing to 14 min.", "r²SCAN+U single point with band energies, 5 runs (spin-polarised): from 11 s (40 atoms, 16 k-points, bands at 1 k-point) to 6.3 min (120 atoms, 12 k-points, bands at 22 k-points, cell with vacuum) on 16 vCPUs (AMD EPYC), summing to 17 min.", "HSE06 single point with band energies (40 atoms, 16 k-points, bands at 3 k-points, spin-polarised): 51 s on 16 vCPUs (AMD EPYC).", "HSE06 single point, 2 runs (80 atoms, 3 k-points, spin-polarised, cell with vacuum): 74 to 81 min each on 16 vCPUs (AMD EPYC).", "HSE06 single point, unfinished (80 atoms, 6 k-points, spin-polarised, cell with vacuum): 7.5 h on 16 vCPUs (AMD EPYC).", "Together these used 182 vCPU-hours.", "These runs were for 5 cuts of its faces together."]}}